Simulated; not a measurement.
{"formula": "Y8Ru", "space_group": "P-62m", "property": "relaxed structure and formation energy", "method": {"name": "r²SCAN", "program": "dft", "known_error": "On alloys and other crystals with few anions or none in our tests, it missed measured formation enthalpies by 0.05 eV per atom and volumes by 1.5% on average. Its competing phases and elements may have used any of our builds. Put on one zero, their energies agreed within 0.13 meV per atom in nine of ten, but about one magnetic run in fifty ended in another state."}, "notes": ["A learned potential took the relaxation's first steps, and DFT finished it. No distortion of lower symmetry was looked for, except any that an order of spins or orbitals brings, so the crystal may be unstable against one.", "The hull is built from a list of measured and predicted phases of these elements, in the same method. Most of those were relaxed by a learned potential and then loosely by DFT, which in a few left the potential's cell as it was.", "In our tests the cohesive energies of 22 transition metals missed by 0.4 eV per atom on average, and a compound carries its elements' errors in proportion.", "The states at the Fermi level are averaged over about 0.1 eV.", "A label such as Y1 counts that element's sites, in the structure's order.", "The formation energy is relative to hcp Y (ferromagnetic in r²SCAN, unlike the real metal; the moments lower that metal by about 40 meV per Y atom) and hcp Ru.", "Our list of phases has no other structure of this formula, so none was compared."], "caution": "Some of these results are doubtful; see the notes after them.", "values": {"formation_energy_eV_per_atom": -0.058, "energy_above_hull_meV_per_atom": 72, "cohesive_energy_eV_per_atom": 4.42, "band_gap_eV": 0.0, "states_at_fermi_level_per_eV_per_atom": 0.86, "unenhanced_sommerfeld_coefficient_mJ_per_K2_per_mol_of_atoms": 2.02, "density_g_per_cm3": 4.97, "volume_Å3_per_atom": 30.13, "magnetic_order": "antiferromagnetic", "kind_of_order_is_decided_in_this_method": true, "net_moment_μB_per_formula_unit": 0.0, "dimensions_of_bonding": 3, "is_polar": false, "nearest_neighbours_Å": {"Y–Ru": 2.86, "Y–Y": 3.41}, "neighbours": {"Y1": "11 Y (6 at 3.41, 3 at 3.58 and 2 at 3.74 Å)", "Y2": "2 Ru at 2.86 Å (82° apart) and 12 Y at 3.58 to 3.95 Å", "Y3": "12 Y at 3.41 to 3.95 Å and 1 Ru at 3.51 Å", "Ru": "9 Y (6 at 2.86 and 3 at 3.51 Å)"}, "shortest_distances_of_other_pairs_Å": {"Ru–Ru": 3.74}, "lowest_mixture_of_other_formulas": [{"formula": "Y", "share_of_atoms": 0.556}, {"formula": "Y3Ru", "space_group": "Pnma", "share_of_atoms": 0.444, "formation_energy_eV_per_atom": -0.293, "structure_is_from": "the Materials Project"}], "energy_above_that_mixture_meV_per_atom": 72}, "structure": {"cell": {"a": 9.157, "c": 3.735}, "sites": [["Y", "2c", "1/3", "2/3", 0], ["Y", "3f", 0.2363, 0, 0], ["Y", "3g", 0.6168, 0, 0.5], ["Ru", "1b", 0, 0, 0.5]], "relaxed_in": "r²SCAN", "before_relaxation": {"source": "a calculated one from the Open Quantum Materials Database", "space_group": "P-62m", "cell": {"a": 9.078, "c": 3.724}, "sites": [["Y", "2c", "1/3", "2/3", 0], ["Y", "3f", 0.2391, 0, 0], ["Y", "3g", 0.6182, 0, 0.5], ["Ru", "1b", 0, 0, 0.5]]}}, "notes_on_the_results": {"notes": ["The relaxed crystal is itself among the listed phases, one from OQMD.", "DFT often gives a metal weak moments that the real one lacks, so this one's may not be real.", "In its magnetic order, a distortion strains the crystal by up to 0.4% and shifts atoms by up to 0.07 Å, which is averaged out in the structure that is given."]}, "run_times": {"relaxation_and_ground_state": ["The learned potential PET-MAD, first guess at the structure, which DFT may not use (9 atoms): 13 s on 4 vCPUs (AMD EPYC).", "r²SCAN single point, 5 runs: from 10 s (9 atoms, 160 k-points, light settings) to 78 s (18 atoms, 80 k-points, spin-polarised, light settings) on 4 vCPUs (AMD EPYC), summing to 2.7 min.", "r²SCAN single point, 6 runs (spin-polarised): from 25 s (18 atoms, 80 k-points, light settings) to 1.8 min (36 atoms, 48 k-points, light settings) on 16 vCPUs (AMD EPYC), summing to 5.7 min.", "r²SCAN relaxation, 2 runs (spin-polarised): 47 s (9 atoms, 160 k-points, 9 steps) and 67 s (18 atoms, 80 k-points, 6 steps) on 16 vCPUs (AMD EPYC).", "r²SCAN single point with band energies (18 atoms, 160 k-points, bands at 108 k-points, spin-polarised): 2.0 min on 16 vCPUs (AMD EPYC).", "Together these used 2.8 vCPU-hours."]}}